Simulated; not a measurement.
{"formula": "InIrO4", "space_group": "P2/c", "property": "Mössbauer parameters", "of": {"nucleus": "193Ir"}, "method": {"name": "r²SCAN", "program": "dft", "known_error": "These runs use the DFT code's usual PAW data, as the ground state did."}, "notes": ["The hyperfine field rests on the calculated magnetic order, leaves out its orbital and dipolar parts, which can be as large, and isn't given as a value. It has hardly been tested at this nucleus, and may be several times off.", "Spin–orbit coupling is left out, which can move the gradients at and beside In and Ir. In our tests it moved some heavy elements' by next to nothing, and Bi's in Bi₂Se₃ by over half.", "The gradients are those of the magnetic state, whose order, uneven filling of the orbitals or slight distortion can give a site a gradient or an asymmetry that the structure's symmetry forbids.", "The gradient at Ir depends on how its open d shell is filled, which spin–orbit coupling, left out here, can change. In our tests on four salts of Fe with nearly degenerate d orbitals, the splittings were mostly 1.6 to 3 times too large.", "Where the asymmetry is near 1, the signs and Vzz's axis say little.", "The remaining notes are on the crystal's structure and ground state.", "Without a U, r²SCAN can turn an insulating oxide or halide with moments into a metal.", "The magnetic orders were compared without spin–orbit coupling, which is strong on Ir, and can change which is lowest.", "r²SCAN can give a metal moments that are too large, or that the real one lacks, and can choose the wrong order."], "caution": "The crystal's structure or ground state is in some doubt; see the notes after the results.", "structure": {"cell": {"a": 4.616, "b": 5.768, "c": 5.313, "beta": 92.75}, "sites": [["In", "2e", 0, 0.1615, 0.25], ["Ir", "2f", 0.5, 0.6448, 0.25], ["O", "4g", 0.2467, 0.1269, 0.596], ["O", "4g", 0.2839, 0.3967, 0.0607]], "relaxed_in": "r²SCAN", "starting_structure": "a calculated one from the Open Quantum Materials Database"}, "values": {"sites": {"Ir": {"isomer_shift_mm_per_s": -0.25, "quadrupole_splitting_mm_per_s": -1.81, "Vzz_1e21_V_per_m2": -10.6, "asymmetry": 0.82, "Vzz_axis": "at 58° to its shortest bond (to O)", "contact_hyperfine_field_T": null}}}, "ground_state": {"method": "r²SCAN", "program": "dft", "energy_above_hull_meV_per_atom": 81, "magnetic_order": "antiferromagnetic"}, "notes_on_the_results": {"notes": ["The parameters are for atoms at rest. Velocities are for the γ ray of 73 keV. The splitting has the sign of eQVzz, for the ground level's tabulated quadrupole moment Q of +751 mb (Stone, IAEA, INDC(NDS)-0833, 2021).", "At Ir the calculation gives a contact hyperfine field of size 41.5 T.", "By Löwdin's projections in the DFT code, Ir's d orbitals hold 6.77 electrons, and dxy + dx²−y² − (dxz + dyz)/2 − dz² is −0.03, with z along the axis of Vzz. These counts move charge from anions to cations, so they compare only between sites with like neighbours, and to about 0.03 electron. A positive imbalance makes Vzz more positive, but uneven p orbitals, which aren't counted, often outweigh it.", "The isomer shift is against Ir metal, from the density at the nucleus by a straight line that is fitted to the measured shifts of 7 sites. So few sites make the known error itself unsure, and five of them are complex ions, which we calculated in salts of our own choice.", "The remaining notes are on the crystal's structure and ground state.", "Another structure of this formula, one from OQMD in space group P2_1/c, lies 56 meV per atom below the crystal.", "By the formula's charges, its Ir has four 5d electrons, and in an octahedron spin–orbit coupling usually leaves such an ion with no moment (J = 0). So the real crystal may well have no moments on Ir, and no order of them. In our tests K₂OsBr₆ and Ba₂YIrO₆ kept their moments even with the coupling, though both are really non-magnetic (Warzanowski et al., doi:10.1103/PhysRevB.108.125120, 2023; and Hammerath et al., arXiv:1707.06027, 2017)."]}, "run_times": {"this_property": ["r²SCAN single point with electric field gradients (24 atoms, 686 k-points, spin-polarised): 63 s on 16 vCPUs (Intel Xeon).", "r²SCAN single point with electric field gradients on a coarser k-mesh as a check (24 atoms, 336 k-points, spin-polarised): 42 s on 16 vCPUs (Intel Xeon).", "r²SCAN single point (24 atoms, 336 k-points, spin-polarised): 58 s on 16 vCPUs (AMD EPYC).", "Together these used 43 vCPU-minutes."]}}